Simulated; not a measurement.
{"formula": "Fr2O", "space_group": "R-3m", "property": "refractive index and optical absorption", "method": {"name": "r²SCAN+rVV10 by independent particles, moved to HSE06's gap, without excitons, local fields, phonons or spin–orbit coupling", "program": "dft", "known_error": "In our tests on 54 crystals with direct gaps over 1.2 eV, it missed the refractive index measured below the gap by 3% on average, while Abbe numbers were about a quarter too high, and absorption near the edge was often only half the measured."}, "notes": ["Local fields would lower the index and the absorption most for light polarised perpendicular to its layers. In our tests on four layered semiconductors, that index less the one within the layers was 0.2 to 0.6 too high, so a large birefringence may be half the real one, and a small one many times too small or of the wrong sign.", "The onsets share the error of HSE06's gap. In our tests on 150 semiconductors to which it gave 1 to 4 eV, HSE06 missed the measured gap by 0.3 eV on average, and was up to about 1 eV too narrow in ionic ones.", "The remaining notes are on the crystal's structure and ground state.", "Nearly all the compounds of Fr from which the hull is built are copies of like elements' compounds, so a missing competing phase is likelier than usual."], "caution": "Some of these results are doubtful; see the notes after them.", "structure": {"cell": {"a": 4.163, "c": 20.731}, "sites": [["Fr", "6c", 0, 0, 0.2561], ["O", "3a", 0, 0, 0]], "relaxed_in": "r²SCAN+rVV10", "starting_structure": "a guess, made by putting other elements into another crystal's structure, with its cell estimated from like compounds, by learned potentials and a fit to DFT's volumes"}, "values": {"refractive_index_at_long_wavelengths": 2.12, "electronic_permittivity": 4.51, "refractive_index_at_589_nm": 2.32, "refractive_index_at_589_nm_by_polarisation": {"across c": 2.33, "along c": 2.3}, "birefringence_at_long_wavelengths": 0.011, "birefringence_at_589_nm": 0.03, "abbe_number": null, "onset_of_direct_absorption_at_1_per_μm_eV": 2.32, "onset_above_band_gap_eV": 0.66, "onset_of_direct_absorption_at_10_per_μm_eV": 3.32, "direct_absorption_at_589_nm_per_μm": 0, "efficiency_of_an_ideal_solar_cell_0.5_μm_thick_by_direct_absorption_percent": 10.4}, "ground_state": {"method": "r²SCAN+rVV10", "program": "dft", "energy_above_hull_meV_per_atom": 0, "magnetic_order": "none"}, "notes_on_the_results": {"notes": ["Every transition is moved up by 0.67 eV, which makes the least direct gap 2.30 eV, as in HSE06. The band gap in HSE06 is 1.67 eV, and without phonons nothing is absorbed between the two.", "The transition across r²SCAN+rVV10's least direct gap, at Γ, is allowed: its Kane energy 2|p|²/m is 2.41 eV, as a mean over polarisations (3.6 across c and 0.00 along c). That is summed over the 2 transitions within about 0.03 eV of the lowest.", "Some polarisation reaches 1 per μm at 2.31 eV, and at 2.71 eV all of them do, a spread of 0.40 eV. By axis, it is first reached at 2.31 eV across c and 2.71 eV along c.", "Up to 9 eV, the mean ε₂, smoothed by 0.1 eV, has peaks of 7.2 at 4.0 eV, 4.0 at 4.9 eV, 1.7 at 6.5 eV and 1.8 at 8.4 eV.", "The mean index rises by 0.1914 from 656 to 486 nm, for an Abbe number of 6.9, which doesn't count, since the crystal absorbs at or near those wavelengths.", "Sunlight (AM1.5G) offers 23.5 mA/cm² above the band gap of 1.67 eV, of which a film 500 nm thick on a mirror, with no reflection at its front, absorbs 8.4 by direct transitions. With only the radiative loss of a perfect absorber with that gap, a film's efficiency would be 10.4%. With so indirect a gap a real film also absorbs with a phonon's help, as silicon does, and could be far more efficient.", "Spin–orbit coupling, which is left out, narrows the least direct gap by 0.07 eV, and may move the onsets by as much.", "The remaining notes are on the crystal's structure and ground state.", "At its size, the gap in r²SCAN+rVV10 is typically 20 to 40% too narrow, by our tests, and can be under half the real one."]}, "run_times": {"this_property": ["HSE06 single point with band energies (3 atoms, 196 k-points, bands at 2 k-points): 17 s on 16 vCPUs (AMD EPYC).", "r²SCAN+rVV10 single point with independent-particle optics, 2 runs (3 atoms, 196 k-points): 14 s (1 k-point for the optics, 7 empty bands) and 56 s (19 empty bands, k·p interpolation between the k-points) on 4 vCPUs (AMD EPYC).", "Together these used 9.2 vCPU-minutes."]}}